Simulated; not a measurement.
{"formula": "K3AuCl6", "space_group": "P2_1/c", "property": "electric field gradients and quadrupole couplings", "method": {"name": "r²SCAN+rVV10", "program": "dft", "known_error": "These runs use's own PAW data, which differ from the ground state's."}, "notes": ["The gradients are for atoms at rest. Vzz is the tensor's principal value of largest size. A coupling is the size of eQVzz/h, for the isotope's tabulated quadrupole moment Q (Stone, IAEA, INDC(NDS)-0833, 2021). A site's number counts its element's sites in the structure's order.", "Spin–orbit coupling is left out, which can move the gradients at and beside Au. In our tests it moved some heavy elements' by next to nothing, and Bi's in Bi₂Se₃ by over half.", "The remaining notes are on the crystal's structure and ground state.", "In our tests on compounds of Rh, Ir, Pd, Pt or Au with oxygen or a halogen, the gap in r²SCAN+rVV10 was typically 30 to 50% narrower than HSE06's, which may itself be too wide."], "caution": "The crystal's structure or ground state is in some doubt; see the notes after the results.", "values": {"sites": {"K1": {"Vzz_1e21_V_per_m2": -1.5, "asymmetry": 0.58, "isotope": "39K", "quadrupole_coupling_size_MHz": 2.19, "highest_NQR_line_MHz": 1.16}, "K2": {"Vzz_1e21_V_per_m2": 1.05, "asymmetry": 0.49, "isotope": "39K", "quadrupole_coupling_size_MHz": 1.54, "highest_NQR_line_MHz": 0.797}, "Au": {"Vzz_1e21_V_per_m2": -5.87, "asymmetry": 0.05, "Vzz_axis": "at 85° to its shortest bond (to Cl)", "isotope": "197Au", "quadrupole_coupling_size_MHz": 77.7, "highest_NQR_line_MHz": 38.9}, "Cl1": {"Vzz_1e21_V_per_m2": 27.0, "asymmetry": 0.07, "isotope": "35Cl", "quadrupole_coupling_size_MHz": 53.3, "highest_NQR_line_MHz": 26.7}, "Cl2": {"Vzz_1e21_V_per_m2": 2.49, "asymmetry": 0.38, "isotope": "35Cl", "quadrupole_coupling_size_MHz": 4.91, "highest_NQR_line_MHz": 2.51}, "Cl3": {"Vzz_1e21_V_per_m2": 26.0, "asymmetry": 0.09, "isotope": "35Cl", "quadrupole_coupling_size_MHz": 51.5, "highest_NQR_line_MHz": 25.8}}}, "structure": {"cell": {"a": 4.12, "b": 8.656, "c": 15.587, "beta": 95.37}, "sites": [["K", "2a", 0, 0, 0], ["K", "4e", 0.0247, 0.2366, 0.725], ["Au", "2d", 0.5, 0, 0.5], ["Cl", "4e", 0.1029, 0.0846, 0.3962], ["Cl", "4e", 0.4592, 0.5315, 0.6768], ["Cl", "4e", 0.4999, 0.739, 0.9341]], "relaxed_in": "r²SCAN+rVV10", "starting_structure": "a calculated one from the Alexandria database"}, "ground_state": {"method": "r²SCAN+rVV10", "program": "dft", "energy_above_hull_meV_per_atom": 32, "magnetic_order": "none"}, "notes_on_the_results": {"notes": ["Among the atoms of Au, Vzz lies along 2 different directions.", "By Löwdin's projections in the DFT code, Au's d orbitals hold 9.26 electrons, and dxy + dx²−y² − (dxz + dyz)/2 − dz² is −0.59, with z along the axis of Vzz. These counts move charge from anions to cations, so they compare only between sites with like neighbours, and to about 0.03 electron. A positive imbalance makes Vzz more positive, but uneven p orbitals, which aren't counted, often outweigh it.", "The gradient at Au is less sure than the known error says. Those of linear gold(I) were 11 to 38% too small, and those of square-planar gold(III) up to 1.9 mm/s off, most of all where the measured one is near zero.", "The remaining notes are on the crystal's structure and ground state.", "The crystal's relaxation moved far from the starting structure."]}, "run_times": {"this_property": ["r²SCAN+rVV10 single point with electric field gradients (20 atoms, 84 k-points): 74 s on 4 vCPUs (Intel Xeon).", "r²SCAN+rVV10 single point (20 atoms, 84 k-points): 23 s on 16 vCPUs (Intel Xeon).", "Together these used 11 vCPU-minutes."]}}